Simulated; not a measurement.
{"formula": "In12Ga7Sn", "space_group": "R-3", "property": "electric field gradients and quadrupole couplings", "method": {"name": "r²SCAN", "program": "dft", "known_error": "In our tests on 74 crystals, 83 quadrupole couplings of various elements lay typically 10% from the measured ones, and within 25% four times in five, though small ones can be far off."}, "notes": ["The gradients are for atoms at rest. Vzz is the tensor's principal value of largest size. A coupling is the size of eQVzz/h, for the isotope's tabulated quadrupole moment Q (Stone, IAEA, INDC(NDS)-0833, 2021). A site's number counts its element's sites in the structure's order.", "Spin–orbit coupling is left out, which can move the gradients at and beside In and Sn. In our tests it moved some heavy elements' by next to nothing, and Bi's in Bi₂Se₃ by over half.", "The remaining notes are on the crystal's structure and ground state.", "r²SCAN puts grey tin, the reference for Sn, about 0.1 eV per atom too far below white tin, the metal (against the real difference in Mehl et al., arXiv:2010.07168). So a metal's formation energy can be about 0.1 eV too high for each Sn atom, as our fit to measured intermetallics also finds, with a wide scatter. That changes its energy above the hull only where elemental Sn is a competing phase."], "caution": "Some of these results are doubtful; see the notes after them.", "values": {"sites": {"In1": {"Vzz_1e21_V_per_m2": -2.64, "asymmetry": 0.07, "isotope": "115In", "quadrupole_coupling_size_MHz": 49.2, "highest_NQR_line_MHz": 8.2}, "In2": {"Vzz_1e21_V_per_m2": -2.76, "asymmetry": 0.76, "isotope": "115In", "quadrupole_coupling_size_MHz": 51.4, "highest_NQR_line_MHz": 8.16}, "Ga1": {"Vzz_1e21_V_per_m2": 5.64, "asymmetry": 0.0, "Vzz_axis": "along c", "isotope": "69Ga", "quadrupole_coupling_size_MHz": 23.3, "highest_NQR_line_MHz": 11.7}, "Ga2": {"Vzz_1e21_V_per_m2": 1.8, "asymmetry": 0.42, "Vzz_axis": "at 71° to its shortest bond (to In)", "isotope": "69Ga", "quadrupole_coupling_size_MHz": 7.45, "highest_NQR_line_MHz": 3.83}, "Sn": {"Vzz_1e21_V_per_m2": -3.33, "asymmetry": 0.0}}}, "structure": {"cell": {"a": 14.118, "c": 8.359}, "sites": [["In", "18f", 0.0301, 0.2547, 0.3487], ["In", "18f", 0.082, 0.5814, 0.6609], ["Ga", "3a", 0, 0, 0], ["Ga", "18f", 0.0209, 0.1809, 0.6951], ["Sn", "3b", 0, 0, 0.5]], "relaxed_in": "r²SCAN", "starting_structure": "a calculated one from the Alexandria database"}, "ground_state": {"method": "r²SCAN", "program": "dft", "energy_above_hull_meV_per_atom": 87, "magnetic_order": "none"}, "notes_on_the_results": {"notes": ["At Ga1, a coarser mesh of k-points changes the gradient by 8%.", "At Ga2, a coarser mesh of k-points changes the gradient by 11%.", "By Löwdin's projections, Ga1's p orbital along the axis of Vzz holds 0.39 electrons, and the two across it 0.53 each on average; Ga2's p orbital along the axis of Vzz holds 0.63 electrons, and the two across it 0.66 each on average. These counts move charge from anions to cations, so they compare only between sites with like neighbours, and to about 0.03 electron. In our tests an imbalance of under 0.2 electron followed the gradient poorly.", "At In1, In2 and Sn, a coarser mesh of k-points may change the gradient by up to a quarter, or by 0.04 × 10²¹ V/m² where it is small."]}, "run_times": {"this_property": ["r²SCAN single point with electric field gradients, 2 runs (20 atoms): 19 s (6×6×6 k-mesh) and 51 s (8×8×8 k-mesh) on 16 vCPUs (Intel Xeon).", "r²SCAN single point (20 atoms, 6×6×6 k-mesh): 25 s on 16 vCPUs (Intel Xeon).", "Together these used 25 vCPU-minutes."]}}